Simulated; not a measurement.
{"material": "amorphous Si₅₈Al₃₃Sr₉ oxynitride with 27% N", "nominal_atomic_percent": {"Al": 13.01, "N": 16.36, "O": 44.23, "Si": 22.86, "Sr": 3.55}, "how_its_cells_were_made": "The learned potential PET-MAD-S 1.6 cooled 6 melts of about 102 atoms (starting temperature 3800 to 4400 K) at 84 to 97 K/ps, with its pressure corrected to DFT's, to 45% of their starting temperature, and then to 300 K in a few ps. VASP, in r²SCAN+rVV10 without spin, then relaxed each glass's atoms and volume at 0 K. Springs kept the hot anions from pairing. So fast a quench leaves more disorder than a real glass has, and the composition may really crystallise or unmix.", "cell": "Number 3 of 6. One cell's values scatter about the glass's.", "atoms_in_the_cell": {"Al": 13, "N": 17, "O": 46, "Si": 24, "Sr": 4}, "structure": {"method": "A learned potential's quench, last relaxed in r²SCAN+rVV10 by our DFT code.", "cubic_cell_side_angstrom": 10.909, "positions_angstrom": {"Al": [[1.67, 0.0, 2.75], [7.94, 10.0, 2.69], [2.08, 5.32, 5.37], [5.82, 10.01, 6.94], [8.21, 7.95, 8.17], [2.49, 10.71, 0.01], [3.9, 1.88, 2.05], [9.57, 8.29, 4.54], [3.19, 7.9, 6.67], [7.73, 2.59, 5.81], [5.89, 2.71, 0.17], [10.31, 10.43, 1.17], [9.75, 7.58, 1.64]], "N": [[3.85, 0.96, 5.6], [10.85, 7.34, 0.17], [1.1, 9.81, 0.91], [3.66, 6.3, 5.87], [8.9, 9.21, 1.33], [4.56, 5.45, 3.31], [4.07, 9.7, 10.56], [0.25, 5.55, 5.97], [8.88, 6.0, 0.95], [0.31, 5.09, 1.67], [5.05, 1.11, 3.25], [0.1, 3.55, 4.0], [7.74, 0.87, 2.18], [5.28, 0.98, 0.63], [2.73, 3.21, 2.66], [2.42, 3.5, 5.41], [9.0, 5.0, 3.84]], "O": [[8.87, 1.55, 4.89], [2.96, 5.34, 1.21], [2.27, 7.98, 10.03], [4.69, 6.95, 9.88], [6.44, 5.63, 5.16], [10.86, 10.89, 5.46], [4.28, 2.98, 7.19], [7.25, 6.67, 8.85], [6.19, 2.78, 5.02], [1.85, 5.87, 3.73], [6.39, 0.34, 5.78], [2.9, 9.88, 3.6], [10.6, 0.19, 2.85], [7.64, 2.57, 0.01], [6.85, 7.75, 0.45], [1.63, 1.26, 3.96], [6.37, 5.28, 0.01], [2.17, 9.57, 6.05], [1.89, 1.6, 7.29], [10.63, 8.44, 6.0], [9.54, 3.06, 1.74], [10.44, 7.82, 3.18], [5.21, 2.68, 9.54], [6.93, 6.4, 2.62], [0.43, 10.35, 7.92], [10.6, 4.67, 9.96], [1.56, 7.42, 7.34], [5.58, 0.02, 8.57], [7.31, 9.15, 7.31], [4.03, 8.59, 8.04], [2.05, 7.52, 1.76], [8.84, 9.91, 4.21], [9.64, 6.94, 7.76], [1.76, 0.86, 9.74], [7.05, 2.69, 7.57], [6.22, 9.75, 2.46], [5.67, 4.85, 8.35], [4.87, 3.42, 1.41], [8.76, 8.87, 9.57], [2.58, 0.86, 1.42], [9.01, 3.81, 6.19], [8.15, 7.38, 4.78], [9.72, 0.94, 0.32], [10.45, 1.84, 8.64], [4.54, 9.26, 5.69], [6.91, 10.22, 10.57]], "Si": [[1.32, 8.17, 0.43], [8.6, 1.86, 1.12], [0.87, 1.0, 8.39], [7.65, 6.03, 4.07], [7.86, 8.95, 10.89], [4.84, 5.67, 4.88], [5.57, 3.23, 8.1], [3.39, 10.31, 5.11], [7.27, 6.25, 1.01], [3.79, 8.3, 9.6], [1.71, 2.87, 3.99], [5.92, 6.0, 9.46], [10.09, 4.47, 5.16], [0.1, 6.94, 6.9], [6.06, 0.47, 2.1], [9.79, 0.4, 4.33], [5.42, 1.34, 4.9], [10.41, 5.72, 0.23], [1.72, 5.94, 2.17], [3.06, 2.28, 6.39], [3.84, 4.43, 2.25], [10.11, 4.25, 2.72], [5.38, 10.74, 10.19], [0.6, 9.81, 6.42]], "Sr": [[8.34, 0.49, 8.71], [8.79, 4.49, 8.48], [4.45, 8.02, 2.42], [0.83, 2.83, 0.14]]}}, "density": {"method": "The volume that VASP's r²SCAN+rVV10 gave after the learned potential's quench.", "known_error": "It was 4% from the measured density (root mean square) in 45 oxide glasses and dense films.", "g_per_cm3": 3.0}, "thermal_conductivity": {"method": "Calculated by the harmonic theory of Allen and Feldman, in r²SCAN+rVV10 without spin, by our plane-wave PAW DFT code. That relaxed the cell's atoms again at its volume, to 0.003 eV/Å, and found its force constants by perturbation theory, at 500 eV and Γ. They were interpolated to 4×4×4 wavevectors, with the long-ranged forces of the Born charges. A mode's diffusivity sums its couplings to the others by the heat flux, and we gave that sum's delta function a Gaussian's standard deviation of 1.4 meV, which is four spacings of the lower half of the modes. The modes have Bose–Einstein statistics, and the structure is frozen at every temperature. Anharmonicity, the long free paths of sound waves, any electrons' heat and a film's interfaces are left out.", "known_error": "It usually reads low, and it failed its check on films. For about 55 bulk oxide glasses at room temperature, it gave a median 0.8 of the measured value, and 0.65 to 1.1 for eight in ten. About a quarter of those were measured as diffusivities, which we multiplied by our own heat capacities. For 19 oxide and nitride films the median was 0.8 too, but that range was 0.5 to 1.6, and it predicted the changes between one laboratory's films no better than assuming none. In–Zn and In–Ga–Zn oxides read 0.45 to 0.75, and no oxide of Hf or Zr could be checked. Other temperatures are nearly unchecked, and the cold values can be much lower still, as Si₃N₄'s was at 100 K.", "cautions": ["Some of these results are doubtful; see the notes after them."], "at_300_k_w_per_m_k": 1.05, "along_x_y_and_z_at_300_k_w_per_m_k": [1.21, 0.999, 0.939], "by_temperature_w_per_m_k": {"100 K": 0.462, "150 K": 0.684, "200 K": 0.845, "250 K": 0.962, "300 K": 1.05, "400 K": 1.17, "500 K": 1.24, "600 K": 1.28}, "notes_on_the_results": {"cautions": ["In this cell, some interpolated modes away from Γ are imaginary, and are left out."]}}, "dielectric_response": {"method": "Perturbation theory in r²SCAN+rVV10 by our DFT code, on a shifted 2×2×2 mesh, with the ions' part from the harmonic modes at Γ. One soft mode can dominate that part in a cell.", "known_error": "These weren't themselves checked against measurements. In 356 oxide cells both constants were a median 2% above those of a method in VASP, whose static constant erred by about 25% against measured oxides. That one was 1.6 to 1.8 times too high for five of nine films with much La or Zr, and only 0.4 to 0.6 of the four highest measured constants, those of Nb₂O₅, SrTa₂O₆, LaLuO₃ and a bismuth borate.", "electronic_dielectric_constant": 2.91, "static_dielectric_constant": 10.0, "mean_born_charges_e": {"Al": 2.7, "N": -2.15, "O": -1.84, "Si": 3.16, "Sr": 2.54}}, "run_times": ["r²SCAN+rVV10 relaxation, perturbation theory with a field and Allen–Feldman sums in our DFT code (104 atoms): 388 s on 16 vCPUs (AMD EPYC)."]}